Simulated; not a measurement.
{"formula": "Cu2Au3", "space_group": "I4/mmm", "property": "orbital make-up of the electronic states", "method": {"name": "r²SCAN, with Löwdin's projections of the states", "program": "our DFT code", "known_error": "In our tests on 61 crystals, our DFT code and VASP agreed within 0.05 eV on a centre and 1 point on a share nine times in ten, but another choice of orbitals often changes a share by 10 to 60% of itself, and typically moves a centre by 0.1 eV, or by 0.3 for an early metal's d and 0.7 for a metal's p."}, "notes": ["Our DFT code projects the states on free atoms' orbitals, made orthogonal by Löwdin's method, and our own script averages over energy, so counts and shares are approximate.", "A shell's centre is the mean energy of the middle 80% of its filled states, over all its element's atoms, and its marks are the means around their 10% and 90% points. Its count includes its share of the bonds, so a formally empty shell has one too.", "Energies are from the Fermi level, and states are counted down to −12 eV. A shell may have gaps between its marks, so its centre is a mean and needn't be a level. Weight in a distant band can pull a mark far out, and the centre too.", "Densities of states are of both spins, and are converged to about 5%, except beside narrow peaks and in dips. Those at the Fermi level are averaged over about 0.1 eV, so beside a steep edge they take in its tail.", "These states are calculated without spin–orbit coupling, which would split Au 5d."], "caution": "Some of these results are doubtful; see the notes after them.", "structure": {"cell": {"a": 2.869, "c": 18.397}, "sites": [["Cu", "4e", 0, 0, 0.404], ["Au", "2a", 0, 0, 0], ["Au", "4e", 0, 0, 0.1909]], "relaxed_in": "r²SCAN", "starting_structure": "a calculated one from the Alexandria database"}, "values": {"filled_shells": {"Cu 3d": {"electrons_per_atom": 9.8, "centre_eV": -2.53, "lower_mark_eV": -4.5, "upper_mark_eV": -1.7}, "Au 5d": {"electrons_per_atom": 9.8, "centre_eV": -4.68, "lower_mark_eV": -6.5, "upper_mark_eV": -2.3}}, "states_at_the_fermi_level_per_eV_per_atom": 0.28, "mean_states_per_eV_per_atom_in_ranges_from_the_fermi_level": {"−1.5 to 0 eV": 0.3, "−0.3 to 0 eV": 0.29, "0 to 0.3 eV": 0.28, "0 to 1.5 eV": 0.26}, "shares_at_the_fermi_level_percent": {"Au 5d": 20, "Cu 3d": 14, "the rest": 66}, "states_at_the_fermi_level_per_eV_per_atom_of_its_element": {"Cu 3d": 0.099, "Au 5d": 0.092}}, "ground_state": {"method": "r²SCAN", "program": "our DFT code", "energy_above_hull_meV_per_atom": 0, "magnetic_order": "none"}, "notes_on_the_results": {"notes": ["Within 1.5 eV of the Fermi level the density of states, per eV and atom and averaged over about 0.1 eV, is highest (0.58) at the lower end of that range. Within 1.5 eV of the Fermi level it is lowest (0.24) at the upper end of that range.", "The rest of the states lies in shells that aren't named, such as most elements' outer s, or in no orbital, as between the atoms. At the Fermi level it is so large that the named shells are a poor description. Most metals' empty p shells aren't projected on, so their neighbours' counts and shares take in part of that weight."]}, "run_times": {"this_property": ["Our DFT code, r²SCAN single point with density of states (5 atoms, 12×12×12 k-mesh, 23×23×23 k-mesh for the density of states): 19 s on 16 vCPUs (AMD EPYC)."]}}